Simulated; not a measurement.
{"series": "the reactions of one bond (at Si168–O207, one of the stack's own Si–O bonds) in a stack of amorphous SiO₂ on amorphous InGaZnO₄ (model 2), by the reagent", "what_changes": "the reagent", "about": "These values are gathered from the members' own records, and the series may have further members that aren't given here. A pair of members is compared in the methods that have both. The methods disagree on it if two put it in opposite orders, each by more than any stated margin, and it's otherwise too close to tell if one is within that margin. Signs are counted likewise. A percentage is null where the mean size is within the margin. Agreement between methods doesn't show that they're right.", "quantities": [{"quantity": "the barrier from the start, in eV", "methods_and_checks": ["Plane-wave PAW DFT, with waves that fade out about a cutoff of 510 eV and end at 561, the one k-point (¼, ¼, ¼) and 0.01 eV of Gaussian smearing. A learned potential proposed each route, and r²SCAN and HSE06 each relaxed its ends and its elastic band, unless a member's note says otherwise. The other hybrids are single points on HSE06's path, and the other functionals on r²SCAN's. Each member has its own lowest route, so the partner atoms can differ, as well as what the series changes. A route has a start and an end. Each is this route's own local minimum, with the reactants or the products side by side, and their lowest form can lie well under it. Against 10 measured activation energies of H₂'s reaction with dangling bonds and of the H's loss, with zero-point terms, HSE06 was 0.35 eV off on average (16% of their size). That missed our marks, but beat predicting no change between like cases. The others' mean misses were: HISS 0.36 eV (17%), r²SCAN 0.39 eV (18%). At the Si and Ge of a channel, its barriers counted from H₂ in the gas were on average 0.33 eV too low (21%), and its energies to free an H atom 0.48 eV too high (18%). Some of the measured barriers count from H₂ dissolved in the oxide, which could move that first error by 0.1 eV (6%) either way. Those are all in Si, SiGe, SiC or SiO₂, and no other material's, passivant's or step's energy was checked."], "members": [{"member": "HCl", "note": "The step is Si–O + HCl → Si–Cl + H–O. In HSE06 and r²SCAN an atom over 5 Å away moves by over 0.4 Å between the ends, so the energies may include a change in the stack itself.", "HSE06": 1.53, "HISS": 1.68, "r²SCAN": 1.53, "r²SCAN+rVV10": 1.54, "RPBE": 1.27}, {"member": "HF", "note": "The step is Si–O + HF → Si–F + H–O. In HSE06 and r²SCAN an atom over 5 Å away moves by over 0.4 Å between the ends, so the energies may include a change in the stack itself.", "HSE06": 1.89, "HISS": 1.98, "r²SCAN": 1.93, "r²SCAN+rVV10": 1.95, "RPBE": 1.77}, {"member": "H₂", "note": "The step is Si–O + H₂ → Si–H + H–O. In HSE06 and r²SCAN an atom over 5 Å away moves by over 0.4 Å between the ends, so the energies may include a change in the stack itself. In r²SCAN another route's start, with the reactants placed otherwise, lies 0.19 eV under this one's, so the barrier from there is that much higher.", "HSE06": 2.45, "HISS": 2.59, "r²SCAN": 2.49, "r²SCAN+rVV10": 2.51, "RPBE": 2.23}, {"member": "H₂O", "note": "The step is Si–O + H₂O → Si–OH + H–O. In HSE06 and r²SCAN an atom over 5 Å away moves by over 0.4 Å between the ends, so the energies may include a change in the stack itself.", "HSE06": 1.61, "HISS": 1.69, "r²SCAN": 1.68, "r²SCAN+rVV10": 1.69, "RPBE": 1.47}, {"member": "NH₃", "note": "The step is Si–O + NH₃ → Si–NH₂ + H–O. In HSE06 and r²SCAN an atom over 5 Å away moves by over 0.4 Å between the ends, so the energies may include a change in the stack itself.", "HSE06": 1.86, "HISS": 1.96, "r²SCAN": 1.91, "r²SCAN+rVV10": 1.92, "RPBE": 1.8}, {"member": "an H atom", "note": "The step is Si–O + a free H atom → Si• + H–O. In HSE06 and r²SCAN the program warned that an end may lie above its minimum, which would make the barrier from it too low. In HSE06 the path from the start has to climb at least 1.43 eV out of a well past the top, which is more than its barrier. So no rate is given that way. In HSE06 and r²SCAN the top still has the start's bonds unstretched. They change between other images, where a top of their own wasn't climbed, and could be higher. In HSE06 the path passes a well of at least 1.43 eV, so it is more than one step, and only one of its tops was climbed. In HSE06 the path dips at least 0.63 eV under its start on that side of the top, so the barrier from that dip is higher. In HSE06 the path dips at least 1.43 eV under its end on that side of the top, so the barrier from that dip is higher. In r²SCAN the path passes a well of at least 0.35 eV, so it is more than one step, and only one of its tops was climbed. In r²SCAN the path dips at least 0.35 eV under its end on that side of the top, so the barrier from that dip is higher.", "HSE06": 0.84, "HISS": 1.02, "LC-ωPBE": 1.0, "r²SCAN": 0.81, "r²SCAN+rVV10": 0.83, "RPBE": 0.7}], "agreement": {"margin": 0.05, "all methods": {"on_each_member's_sign": {"agree": 6, "disagree": 0}, "on_each_pair's_order": {"agree": 13, "disagree": 0, "too_close_to_tell": 2}}, "HISS against HSE06": {"on_each_member's_sign": {"agree": 6, "disagree": 0}, "on_each_pair's_order": {"agree": 13, "disagree": 0, "too_close_to_tell": 2}, "mean_difference": 0.123, "mean_absolute_difference_as_percent_of_the_mean_size": 7.3, "mean_absolute_difference_in_changes_between_members_as_percent_of_their_mean_size": 7.7}, "r²SCAN against HSE06": {"on_each_member's_sign": {"agree": 6, "disagree": 0}, "on_each_pair's_order": {"agree": 14, "disagree": 0, "too_close_to_tell": 1}, "mean_difference": 0.0283, "mean_absolute_difference_as_percent_of_the_mean_size": 2.3, "mean_absolute_difference_in_changes_between_members_as_percent_of_their_mean_size": 6.9}, "r²SCAN+rVV10 against HSE06": {"on_each_member's_sign": {"agree": 6, "disagree": 0}, "on_each_pair's_order": {"agree": 14, "disagree": 0, "too_close_to_tell": 1}, "mean_difference": 0.0433, "mean_absolute_difference_as_percent_of_the_mean_size": 2.8, "mean_absolute_difference_in_changes_between_members_as_percent_of_their_mean_size": 6.4}, "RPBE against HSE06": {"on_each_member's_sign": {"agree": 6, "disagree": 0}, "on_each_pair's_order": {"agree": 14, "disagree": 0, "too_close_to_tell": 1}, "mean_difference": -0.157, "mean_absolute_difference_as_percent_of_the_mean_size": 9.2, "mean_absolute_difference_in_changes_between_members_as_percent_of_their_mean_size": 13.9}}}, {"quantity": "the reverse barrier, in eV", "methods_and_checks": ["Plane-wave PAW DFT, with waves that fade out about a cutoff of 510 eV and end at 561, the one k-point (¼, ¼, ¼) and 0.01 eV of Gaussian smearing. A learned potential proposed each route, and r²SCAN and HSE06 each relaxed its ends and its elastic band, unless a member's note says otherwise. The other hybrids are single points on HSE06's path, and the other functionals on r²SCAN's. Each member has its own lowest route, so the partner atoms can differ, as well as what the series changes. A route has a start and an end. Each is this route's own local minimum, with the reactants or the products side by side, and their lowest form can lie well under it. Against 10 measured activation energies of H₂'s reaction with dangling bonds and of the H's loss, with zero-point terms, HSE06 was 0.35 eV off on average (16% of their size). That missed our marks, but beat predicting no change between like cases. The others' mean misses were: HISS 0.36 eV (17%), r²SCAN 0.39 eV (18%). At the Si and Ge of a channel, its barriers counted from H₂ in the gas were on average 0.33 eV too low (21%), and its energies to free an H atom 0.48 eV too high (18%). Some of the measured barriers count from H₂ dissolved in the oxide, which could move that first error by 0.1 eV (6%) either way. Those are all in Si, SiGe, SiC or SiO₂, and no other material's, passivant's or step's energy was checked."], "members": [{"member": "HCl", "note": "The step is Si–O + HCl → Si–Cl + H–O. In HSE06 and r²SCAN an atom over 5 Å away moves by over 0.4 Å between the ends, so the energies may include a change in the stack itself.", "HSE06": 0.37, "HISS": 0.36, "r²SCAN": 0.27, "r²SCAN+rVV10": 0.25, "RPBE": 0.42}, {"member": "HF", "note": "The step is Si–O + HF → Si–F + H–O. In HSE06 and r²SCAN an atom over 5 Å away moves by over 0.4 Å between the ends, so the energies may include a change in the stack itself.", "HSE06": 0.79, "HISS": 0.83, "r²SCAN": 0.8, "r²SCAN+rVV10": 0.79, "RPBE": 0.74}, {"member": "H₂", "note": "The step is Si–O + H₂ → Si–H + H–O. In HSE06 and r²SCAN an atom over 5 Å away moves by over 0.4 Å between the ends, so the energies may include a change in the stack itself. In r²SCAN another route's start, with the reactants placed otherwise, lies 0.19 eV under this one's, so the barrier from there is that much higher.", "HSE06": 0.93, "HISS": 0.9, "r²SCAN": 0.95, "r²SCAN+rVV10": 0.98, "RPBE": 0.97}, {"member": "H₂O", "note": "The step is Si–O + H₂O → Si–OH + H–O. In HSE06 and r²SCAN an atom over 5 Å away moves by over 0.4 Å between the ends, so the energies may include a change in the stack itself.", "HSE06": 1.05, "HISS": 1.08, "r²SCAN": 1.13, "r²SCAN+rVV10": 1.14, "RPBE": 1.02}, {"member": "NH₃", "note": "The step is Si–O + NH₃ → Si–NH₂ + H–O. In HSE06 and r²SCAN an atom over 5 Å away moves by over 0.4 Å between the ends, so the energies may include a change in the stack itself.", "HSE06": 1.24, "HISS": 1.28, "r²SCAN": 1.26, "r²SCAN+rVV10": 1.28, "RPBE": 1.23}, {"member": "an H atom", "note": "The step is Si–O + a free H atom → Si• + H–O. In HSE06 and r²SCAN the program warned that an end may lie above its minimum, which would make the barrier from it too low. In HSE06 the path from the start has to climb at least 1.43 eV out of a well past the top, which is more than its barrier. So no rate is given that way. In HSE06 and r²SCAN the top still has the start's bonds unstretched. They change between other images, where a top of their own wasn't climbed, and could be higher. In HSE06 the path passes a well of at least 1.43 eV, so it is more than one step, and only one of its tops was climbed. In HSE06 the path dips at least 0.63 eV under its start on that side of the top, so the barrier from that dip is higher. In HSE06 the path dips at least 1.43 eV under its end on that side of the top, so the barrier from that dip is higher. In r²SCAN the path passes a well of at least 0.35 eV, so it is more than one step, and only one of its tops was climbed. In r²SCAN the path dips at least 0.35 eV under its end on that side of the top, so the barrier from that dip is higher.", "HSE06": 0.52, "HISS": 0.56, "LC-ωPBE": 0.57, "r²SCAN": 0.42, "r²SCAN+rVV10": 0.43, "RPBE": 0.52}], "agreement": {"margin": 0.05, "all methods": {"on_each_member's_sign": {"agree": 6, "disagree": 0}, "on_each_pair's_order": {"agree": 14, "disagree": 0, "too_close_to_tell": 1}}, "HISS against HSE06": {"on_each_member's_sign": {"agree": 6, "disagree": 0}, "on_each_pair's_order": {"agree": 15, "disagree": 0}, "mean_difference": 0.0183, "mean_absolute_difference_as_percent_of_the_mean_size": 3.9, "mean_absolute_difference_in_changes_between_members_as_percent_of_their_mean_size": 8.4}, "r²SCAN against HSE06": {"on_each_member's_sign": {"agree": 6, "disagree": 0}, "on_each_pair's_order": {"agree": 15, "disagree": 0}, "mean_difference": -0.0117, "mean_absolute_difference_as_percent_of_the_mean_size": 6.7, "mean_absolute_difference_in_changes_between_members_as_percent_of_their_mean_size": 20.9}, "r²SCAN+rVV10 against HSE06": {"on_each_member's_sign": {"agree": 6, "disagree": 0}, "on_each_pair's_order": {"agree": 15, "disagree": 0}, "mean_difference": -0.005, "mean_absolute_difference_as_percent_of_the_mean_size": 8.0, "mean_absolute_difference_in_changes_between_members_as_percent_of_their_mean_size": 24.8}, "RPBE against HSE06": {"on_each_member's_sign": {"agree": 6, "disagree": 0}, "on_each_pair's_order": {"agree": 14, "disagree": 0, "too_close_to_tell": 1}, "mean_difference": 0.0, "mean_absolute_difference_as_percent_of_the_mean_size": 3.7, "mean_absolute_difference_in_changes_between_members_as_percent_of_their_mean_size": 11.8}}}, {"quantity": "the reaction energy, in eV", "methods_and_checks": ["Plane-wave PAW DFT, with waves that fade out about a cutoff of 510 eV and end at 561, the one k-point (¼, ¼, ¼) and 0.01 eV of Gaussian smearing. A learned potential proposed each route, and r²SCAN and HSE06 each relaxed its ends and its elastic band, unless a member's note says otherwise. The other hybrids are single points on HSE06's path, and the other functionals on r²SCAN's. Each member has its own lowest route, so the partner atoms can differ, as well as what the series changes. A route has a start and an end. Each is this route's own local minimum, with the reactants or the products side by side, and their lowest form can lie well under it. Against 10 measured activation energies of H₂'s reaction with dangling bonds and of the H's loss, with zero-point terms, HSE06 was 0.35 eV off on average (16% of their size). That missed our marks, but beat predicting no change between like cases. The others' mean misses were: HISS 0.36 eV (17%), r²SCAN 0.39 eV (18%). At the Si and Ge of a channel, its barriers counted from H₂ in the gas were on average 0.33 eV too low (21%), and its energies to free an H atom 0.48 eV too high (18%). Some of the measured barriers count from H₂ dissolved in the oxide, which could move that first error by 0.1 eV (6%) either way. Those are all in Si, SiGe, SiC or SiO₂, and no other material's, passivant's or step's energy was checked."], "members": [{"member": "HCl", "note": "The step is Si–O + HCl → Si–Cl + H–O. In HSE06 and r²SCAN an atom over 5 Å away moves by over 0.4 Å between the ends, so the energies may include a change in the stack itself.", "HSE06": 1.15, "HISS": 1.32, "r²SCAN": 1.26, "r²SCAN+rVV10": 1.3, "RPBE": 0.85}, {"member": "HF", "note": "The step is Si–O + HF → Si–F + H–O. In HSE06 and r²SCAN an atom over 5 Å away moves by over 0.4 Å between the ends, so the energies may include a change in the stack itself.", "HSE06": 1.1, "HISS": 1.14, "r²SCAN": 1.13, "r²SCAN+rVV10": 1.16, "RPBE": 1.03}, {"member": "H₂", "note": "The step is Si–O + H₂ → Si–H + H–O. In HSE06 and r²SCAN an atom over 5 Å away moves by over 0.4 Å between the ends, so the energies may include a change in the stack itself. In r²SCAN another route's start, with the reactants placed otherwise, lies 0.19 eV under this one's, so the barrier from there is that much higher.", "HSE06": 1.52, "HISS": 1.69, "r²SCAN": 1.53, "r²SCAN+rVV10": 1.53, "RPBE": 1.26}, {"member": "H₂O", "note": "The step is Si–O + H₂O → Si–OH + H–O. In HSE06 and r²SCAN an atom over 5 Å away moves by over 0.4 Å between the ends, so the energies may include a change in the stack itself.", "HSE06": 0.56, "HISS": 0.61, "r²SCAN": 0.55, "r²SCAN+rVV10": 0.55, "RPBE": 0.44}, {"member": "NH₃", "note": "The step is Si–O + NH₃ → Si–NH₂ + H–O. In HSE06 and r²SCAN an atom over 5 Å away moves by over 0.4 Å between the ends, so the energies may include a change in the stack itself.", "HSE06": 0.62, "HISS": 0.68, "r²SCAN": 0.65, "r²SCAN+rVV10": 0.64, "RPBE": 0.57}, {"member": "an H atom", "note": "The step is Si–O + a free H atom → Si• + H–O. In HSE06 and r²SCAN the program warned that an end may lie above its minimum, which would make the barrier from it too low. In HSE06 the path from the start has to climb at least 1.43 eV out of a well past the top, which is more than its barrier. So no rate is given that way. In HSE06 and r²SCAN the top still has the start's bonds unstretched. They change between other images, where a top of their own wasn't climbed, and could be higher. In HSE06 the path passes a well of at least 1.43 eV, so it is more than one step, and only one of its tops was climbed. In HSE06 the path dips at least 0.63 eV under its start on that side of the top, so the barrier from that dip is higher. In HSE06 the path dips at least 1.43 eV under its end on that side of the top, so the barrier from that dip is higher. In r²SCAN the path passes a well of at least 0.35 eV, so it is more than one step, and only one of its tops was climbed. In r²SCAN the path dips at least 0.35 eV under its end on that side of the top, so the barrier from that dip is higher.", "HSE06": 0.32, "HISS": 0.45, "LC-ωPBE": 0.42, "r²SCAN": 0.39, "r²SCAN+rVV10": 0.4, "RPBE": 0.18}], "agreement": {"margin": 0.05, "all methods": {"on_each_member's_sign": {"agree": 6, "disagree": 0}, "on_each_pair's_order": {"agree": 14, "disagree": 1}}, "HISS against HSE06": {"on_each_member's_sign": {"agree": 6, "disagree": 0}, "on_each_pair's_order": {"agree": 14, "disagree": 0, "too_close_to_tell": 1}, "mean_difference": 0.103, "mean_absolute_difference_as_percent_of_the_mean_size": 11.8, "mean_absolute_difference_in_changes_between_members_as_percent_of_their_mean_size": 13.1}, "r²SCAN against HSE06": {"on_each_member's_sign": {"agree": 6, "disagree": 0}, "on_each_pair's_order": {"agree": 14, "disagree": 0, "too_close_to_tell": 1}, "mean_difference": 0.04, "mean_absolute_difference_as_percent_of_the_mean_size": 4.9, "mean_absolute_difference_in_changes_between_members_as_percent_of_their_mean_size": 9.5}, "r²SCAN+rVV10 against HSE06": {"on_each_member's_sign": {"agree": 6, "disagree": 0}, "on_each_pair's_order": {"agree": 14, "disagree": 0, "too_close_to_tell": 1}, "mean_difference": 0.0517, "mean_absolute_difference_as_percent_of_the_mean_size": 6.3, "mean_absolute_difference_in_changes_between_members_as_percent_of_their_mean_size": 12.7}, "RPBE against HSE06": {"on_each_member's_sign": {"agree": 6, "disagree": 0}, "on_each_pair's_order": {"agree": 14, "disagree": 0, "too_close_to_tell": 1}, "mean_difference": -0.157, "mean_absolute_difference_as_percent_of_the_mean_size": 17.8, "mean_absolute_difference_in_changes_between_members_as_percent_of_their_mean_size": 22.3}}}, {"quantity": "the top's height over the separated reactants, with the site neutral, any molecule in the gas and any carrier at the band edge of amorphous InGaZnO₄, in eV", "methods_and_checks": ["Plane-wave PAW DFT, with waves that fade out about a cutoff of 510 eV and end at 561, the one k-point (¼, ¼, ¼) and 0.01 eV of Gaussian smearing. A learned potential proposed each route, and r²SCAN and HSE06 each relaxed its ends and its elastic band, unless a member's note says otherwise. The other hybrids are single points on HSE06's path, and the other functionals on r²SCAN's. Each member has its own lowest route, so the partner atoms can differ, as well as what the series changes. A route has a start and an end. Each is this route's own local minimum, with the reactants or the products side by side, and their lowest form can lie well under it. Against 10 measured activation energies of H₂'s reaction with dangling bonds and of the H's loss, with zero-point terms, HSE06 was 0.35 eV off on average (16% of their size). That missed our marks, but beat predicting no change between like cases. The others' mean misses were: HISS 0.36 eV (17%), r²SCAN 0.39 eV (18%). At the Si and Ge of a channel, its barriers counted from H₂ in the gas were on average 0.33 eV too low (21%), and its energies to free an H atom 0.48 eV too high (18%). Some of the measured barriers count from H₂ dissolved in the oxide, which could move that first error by 0.1 eV (6%) either way. Those are all in Si, SiGe, SiC or SiO₂, and no other material's, passivant's or step's energy was checked."], "members": [{"member": "HCl", "note": "The step is Si–O + HCl → Si–Cl + H–O. In HSE06 and r²SCAN an atom over 5 Å away moves by over 0.4 Å between the ends, so the energies may include a change in the stack itself.", "HSE06": 2.71, "HISS": 2.7, "r²SCAN": 2.41, "r²SCAN+rVV10": 2.08, "RPBE": 3.3}, {"member": "HF", "note": "The step is Si–O + HF → Si–F + H–O. In HSE06 and r²SCAN an atom over 5 Å away moves by over 0.4 Å between the ends, so the energies may include a change in the stack itself.", "HSE06": 1.99, "HISS": 2.0, "r²SCAN": 1.81, "r²SCAN+rVV10": 1.66, "RPBE": 2.31}, {"member": "H₂", "note": "The step is Si–O + H₂ → Si–H + H–O. In HSE06 and r²SCAN an atom over 5 Å away moves by over 0.4 Å between the ends, so the energies may include a change in the stack itself. In r²SCAN another route's start, with the reactants placed otherwise, lies 0.19 eV under this one's, so the barrier from there is that much higher.", "HSE06": 2.68, "HISS": 2.77, "r²SCAN": 2.64, "r²SCAN+rVV10": 2.55, "RPBE": 2.78}, {"member": "H₂O", "note": "The step is Si–O + H₂O → Si–OH + H–O. In HSE06 and r²SCAN an atom over 5 Å away moves by over 0.4 Å between the ends, so the energies may include a change in the stack itself.", "HSE06": 1.69, "HISS": 1.71, "r²SCAN": 1.48, "r²SCAN+rVV10": 1.27, "RPBE": 2.07}, {"member": "NH₃", "note": "The step is Si–O + NH₃ → Si–NH₂ + H–O. In HSE06 and r²SCAN an atom over 5 Å away moves by over 0.4 Å between the ends, so the energies may include a change in the stack itself.", "HSE06": 2.06, "HISS": 2.12, "r²SCAN": 1.82, "r²SCAN+rVV10": 1.55, "RPBE": 2.53}, {"member": "an H atom", "note": "The step is Si–O + a free H atom → Si• + H–O. In HSE06 and r²SCAN the program warned that an end may lie above its minimum, which would make the barrier from it too low. In HSE06 the path from the start has to climb at least 1.43 eV out of a well past the top, which is more than its barrier. So no rate is given that way. In HSE06 and r²SCAN the top still has the start's bonds unstretched. They change between other images, where a top of their own wasn't climbed, and could be higher. In HSE06 the path passes a well of at least 1.43 eV, so it is more than one step, and only one of its tops was climbed. In HSE06 the path dips at least 0.63 eV under its start on that side of the top, so the barrier from that dip is higher. In HSE06 the path dips at least 1.43 eV under its end on that side of the top, so the barrier from that dip is higher. In r²SCAN the path passes a well of at least 0.35 eV, so it is more than one step, and only one of its tops was climbed. In r²SCAN the path dips at least 0.35 eV under its end on that side of the top, so the barrier from that dip is higher.", "HSE06": 0.98, "HISS": 1.12, "LC-ωPBE": 1.12, "r²SCAN": 0.79, "r²SCAN+rVV10": 0.72, "RPBE": 1.0}], "agreement": {"margin": 0.05, "all methods": {"on_each_member's_sign": {"agree": 6, "disagree": 0}, "on_each_pair's_order": {"agree": 13, "disagree": 2}}, "HISS against HSE06": {"on_each_member's_sign": {"agree": 6, "disagree": 0}, "on_each_pair's_order": {"agree": 14, "disagree": 0, "too_close_to_tell": 1}, "mean_difference": 0.0517, "mean_absolute_difference_as_percent_of_the_mean_size": 2.7, "mean_absolute_difference_in_changes_between_members_as_percent_of_their_mean_size": 8.8}, "r²SCAN against HSE06": {"on_each_member's_sign": {"agree": 6, "disagree": 0}, "on_each_pair's_order": {"agree": 13, "disagree": 0, "too_close_to_tell": 2}, "mean_difference": -0.193, "mean_absolute_difference_as_percent_of_the_mean_size": 9.6, "mean_absolute_difference_in_changes_between_members_as_percent_of_their_mean_size": 12.8}, "r²SCAN+rVV10 against HSE06": {"on_each_member's_sign": {"agree": 6, "disagree": 0}, "on_each_pair's_order": {"agree": 13, "disagree": 1, "too_close_to_tell": 1}, "mean_difference": -0.38, "mean_absolute_difference_as_percent_of_the_mean_size": 18.8, "mean_absolute_difference_in_changes_between_members_as_percent_of_their_mean_size": 28.6}, "RPBE against HSE06": {"on_each_member's_sign": {"agree": 6, "disagree": 0}, "on_each_pair's_order": {"agree": 14, "disagree": 0, "too_close_to_tell": 1}, "mean_difference": 0.313, "mean_absolute_difference_as_percent_of_the_mean_size": 15.5, "mean_absolute_difference_in_changes_between_members_as_percent_of_their_mean_size": 34.4}}}]}